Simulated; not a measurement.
{"formula": "MnCl2·2H2O", "space_group": "C2/m", "property": "relaxed structure and formation energy", "method": {"name": "r²SCAN+U+rVV10 (U = 1.7 eV on Mn)", "program": "dft", "known_error": "On molecular and organic crystals with hydrogen in our tests, none with a Hubbard U, it put 14 formation energies 0.1 eV per atom below their measured enthalpies, and made volumes 5% too small, on average. Its competing phases and elements may have used one too. Put on one zero, their energies agreed within 0.13 meV per atom in nine of ten, but about one magnetic run in fifty ended in another state."}, "notes": ["The hull is built from a list of measured and predicted phases of these elements, in the same method. Most of those were relaxed by a learned potential and then loosely by DFT, which in a few left the potential's cell as it was.", "The energies of the metals with a U, and of O₂, F₂ and Cl₂, each have a shift that is fitted to measured formation enthalpies.", "The formation energy leaves out zero-point energy, which matters with so much hydrogen.", "The formation energy is relative to Mn's fitted energy, O₂'s fitted energy, H₂ molecules and Cl₂'s fitted energy.", "Our list of phases has no other structure of this formula, so none was compared.", "Its gap is called direct or indirect in the zone of the magnetic cell, which is twice as large as the crystal's primitive cell and folds its bands.", "In our tests on oxides of divalent Mn or Ni, the gap in r²SCAN with a U was mostly too narrow, by up to 1.8 eV.", "r²SCAN+U+rVV10 can choose the wrong magnetic order, or give one to a crystal that really has none."], "structure": {"cell": {"a": 7.232, "b": 8.659, "c": 3.666, "beta": 97.5}, "sites": [["Mn", "2a", 0, 0, 0], ["O", "4g", 0, 0.2457, 0], ["H", "8j", 0.0825, 0.3126, 0.1608], ["Cl", "4i", 0.2478, 0, 0.5517]], "relaxed_in": "r²SCAN+U+rVV10 (U = 1.7 eV on Mn)", "before_relaxation": {"source": "a measured one from the Crystallography Open Database", "space_group": "C2/m", "cell": {"a": 7.409, "b": 8.8, "c": 3.691, "beta": 98.67}, "sites": [["Mn", "2a", 0, 0, 0], ["O", "4g", 0, 0.2443, 0], ["H", "8j", 0.0863, 0.3031, 0.098], ["Cl", "4i", 0.2409, 0, 0.5585]]}}, "values": {"formation_energy_eV_per_atom": -1.289, "energy_above_hull_meV_per_atom": 0, "band_gap_eV": 4.53, "gap_is_direct": true, "least_direct_gap_eV": 4.53, "density_g_per_cm3": 2.36, "volume_Å3_per_atom": 12.64, "magnetic_order": "antiferromagnetic", "kind_of_order_is_decided_in_this_method": true, "net_moment_μB_per_formula_unit": 0.0, "dimensions_of_bonding": 1, "is_polar": false, "nearest_neighbours_Å": {"O–H": 0.97, "Mn–O": 2.13, "H–Cl": 2.22}, "neighbours": {"Mn": "2 O at 2.13 Å (180° apart) and 4 Cl (2 at 2.52 and 2 at 2.59 Å) [MnO₂Cl₄ octahedron]", "O": "2 H at 0.97 Å (107° apart) and 1 Mn at 2.13 Å", "H": "1 O at 0.97 Å, facing 1 Cl at 2.22 Å (O–H···Cl 169°)", "Cl": "2 H at 2.22 Å (bonded to other atoms) and 2 Mn at 2.52 and 2.59 Å (Mn–Cl–Mn 92°)"}, "shortest_distances_of_other_pairs_Å": {"Mn–Mn": 3.67}, "lowest_mixture_of_other_formulas": [{"formula": "MnCl2·4H2O", "space_group": "P2_1/c", "share_of_atoms": 0.556, "formation_energy_eV_per_atom": -1.215, "structure_is_from": "the Materials Project"}, {"formula": "MnCl2·H2O", "space_group": "Pnma", "share_of_atoms": 0.444, "formation_energy_eV_per_atom": -1.381}], "energy_above_that_mixture_meV_per_atom": 0}, "measured": ["Measured at an unlisted temperature: a = 7.409 Å, b = 8.800 Å, c = 3.691 Å and β = 98.67° (Morosin and Graeber, The Journal of Chemical Physics, 1965; COD 9012467). The relaxed volume is 4.3% smaller. In the measured cell, the relaxed fractional coordinates put every atom but H within 0.06 Å of its measured place, and every H within 0.26 Å. A measured place of H is often rough, above all where it was found with X-rays, which hardly see H and put it too near the atom that it is bonded to.", "The measured magnetic order is antiferromagnetic, with antiferromagnetic coupling along the chains of Mn, by nuclear magnetic resonance, at low temperature (Spence and Rao, The Journal of Chemical Physics, 1970).", "The measured Néel temperature is 6.8 K, by nuclear magnetic resonance (Spence and Rao, The Journal of Chemical Physics, 1970).", "A real order can be non-collinear, or repeat over a longer distance than any of the few arrangements that are calculated.", "Measured: density 2.259 g/cm³ (298 K, X-ray diffraction).", "Measured: density 2.272 g/cm³ (pycnometry).", "Measured: formation enthalpy -261 kcal/mol for MnCl2(H2O)2 (298 K).", "Measured: volume 13.22 Å³/atom (diffraction)."], "notes_on_the_results": {"notes": ["DFT reaches this structure both by itself and after a learned potential has taken the relaxation's first steps. No distortion of lower symmetry was looked for, except any that an order of spins or orbitals brings, so the crystal may be unstable against one.", "Through its 2 O and 4 Cl, Mn shares edges with 2 Mn.", "The strongest bonds, judged by their lengths, form chains, and the shortest contact between those is H–Cl at 2.22 Å. Between atoms other than H it is O–Cl at 3.18 Å.", "Occupations of the d shells' natural orbitals, out of 1 for each spin, with U = 1.7 eV on Mn: Mn, majority 1.00 × 4, 0.99 and minority 0.09 × 2, 0.03, 0.02 × 2."]}, "run_times": {"relaxation_and_ground_state": ["r²SCAN+U+rVV10 single point, 7 runs (9 atoms, spin-polarised): from 7 s (96 k-points, light settings) to 10 s (90 k-points) on 4 vCPUs (AMD EPYC), summing to 59 s.", "r²SCAN+U+rVV10 single point, 7 runs (spin-polarised, light settings): from 4 s (18 atoms, 45 k-points) to 10 s (36 atoms, 32 k-points) on 16 vCPUs (AMD EPYC), summing to 48 s.", "r²SCAN+U+rVV10 relaxation, 6 runs (spin-polarised): from 5 s (9 atoms, 90 k-points, 2 steps) to 18 s (18 atoms, 192 k-points, 5 steps) on 16 vCPUs (AMD EPYC), summing to 66 s.", "r²SCAN+U+rVV10 single point with band energies, 2 runs (18 atoms, 192 k-points, spin-polarised): 6 s (bands at 15 k-points) and 12 s (bands at 101 k-points) on 16 vCPUs (AMD EPYC).", "Together these used 39 vCPU-minutes."]}}